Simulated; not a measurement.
{"material": "amorphous SiO₂/largely crystalline HfO₂ with an oxide layer of 50% Ge and 50% La", "family": "dipole layers between amorphous silica and largely crystalline hafnia", "design": {"dopant": "Ge", "codopant": "La", "share": 50}, "added_cations_1e14_per_cm2": {"Ge": 3.63, "La": 3.63}, "method": "Learned potentials made this structure. NEP89 quenched the two films, and PET-MAD relaxed them, and then, with every mass set to 25 u, melted the middle of the stack at 5000 K, held it at 3200 K for 4.5 ps, cooled it to 1400 K in 9 ps and then to 100 K, and relaxed it. r²SCAN at 500 eV (PAW, Γ point, dipole correction) then relaxed it for up to 12 steps, towards 0.12 eV/Å. Atoms tagged 0 stayed where the potentials put them, and those tagged 2 moved as one body. The undoped stacks' and crystalline oxides' values were calculated beforehand in the DFT code, with the same PAW files. A threshold shift is the vacuum step of a blank, which is the same stack with a layer of HfO₂, less this stack's.", "check_against_measurements": "This method missed its check: for six elements, differences between mean shifts were 0.32 V off, where 0.25 was allowed and predicting no change gives 0.44. That supports a large change's direction, and not its size. The other quantities are unchecked. No measured shift was compared for Ge.", "limits": "There is no silicon channel, gate metal or fixed charge, and the layer was put at the interface by hand. The potentials have no explicit long-range electrostatics. PET-MAD's energies favour large dipoles more than r²SCAN's do, so it probably exaggerates differences between layers. The slab's free faces can set its gap. The melt's height is fixed by an assumed volume for each oxide, which the added thickness mostly repeats.", "note": "This is one small glass. Its step scatters from glass to glass by 0.6 to 1.2 V, depending on the layer, so only the mean of many is a prediction. A state's shares are as the DFT code divides it among the atoms, and another division would give other shares.", "zero_of_the_shifts": "The blank only adds HfO₂ to HfO₂, which should shift nothing, yet its vacuum step lies 0.26 ± 0.05 V from that of the stack with no layer, for an unknown cause. So the zero of these shifts is unsure by about that much, and those from the blank were mostly more negative than the measured ones.", "threshold_shift_of_all_cells_V": {"mean": -0.325, "standard_error": 0.071, "cells": 128, "mean_from_the_stack_with_no_layer": -0.06}, "r2SCAN": {"vacuum_step_hafnia_less_silica_eV": -1.106, "slab_gap_eV": 4.499, "highest_filled_state_shares": {"O": 0.95, "Si": 0.04, "Hf": 0.0, "Ge": 0.0, "La": 0.01}, "lowest_empty_state_shares": {"O": 0.48, "Si": 0.02, "Hf": 0.35, "Ge": 0.05, "La": 0.1}, "threshold_shift_V": -0.184, "largest_force_left_eV_per_angstrom": 0.069, "dopants": {"Ge": {"effective_coordination_number": 4.07, "oxygen_bond_angstrom": 1.763, "share_of_its_oxygens_on_Si": 0.35, "share_of_its_oxygens_on_Hf": 0.41}, "La": {"effective_coordination_number": 5.31, "oxygen_bond_angstrom": 2.443, "share_of_its_oxygens_on_Si": 0.33, "share_of_its_oxygens_on_Hf": 0.57}}, "Si_O_Si_bridges": 43, "oxygens_on_one_Si": 10, "O_O_bonds": 0}, "structure_from_the_learned_potentials": {"cell_angstrom": [10.5, 10.5, 29.0], "elements": "O Si O Si O O O Si Si Si Si O O O O O O O Si O O O O O O O O Si Si O O O Si Si Si Si O O O O O Si O Si Si O O Si O O O Si Si Si O O Si O O O O O O O O O O Si Si O O Si O O O Hf Hf O O O O Hf Hf O O Hf O O O Hf Hf O Hf O O O O O O Hf Hf Hf O Hf Hf O O O O O O O O O Hf Hf Hf O O O O Hf Hf O O O Hf O O Hf O Hf Hf O Hf O O O O Hf O O O O Ge O O La O Ge O O La O O O O La Ge La O O O O O Ge", "tags": "0001110010001000011100110010001011000011000011100001111111001111101111101221112211222212211111211122221112111111111222212222221111212121221222221111111111111111111111", "positions_angstrom": [[5.39, 8.342, 5.648], [2.246, 3.444, 5.732], [2.34, 6.485, 7.716], [3.585, 9.004, 10.648], [9.178, 5.213, 10.524], [9.258, 6.447, 15.431], [1.194, 2.421, 5.014], [0.856, 8.887, 6.23], [7.827, 4.536, 9.956], [4.861, 2.137, 6.346], [2.404, 6.354, 6.087], [0.125, 1.775, 7.339], [9.42, 9.506, 10.5], [1.341, 10.381, 5.793], [5.27, 7.155, 7.964], [6.27, 3.005, 6.358], [5.158, 4.375, 8.207], [3.342, 3.81, 9.915], [2.035, 1.044, 10.791], [7.449, 4.556, 15.985], [3.773, 2.955, 5.439], [7.704, 4.504, 8.242], [7.29, 6.161, 13.721], [3.801, 1.46, 18.088], [3.962, 6.274, 5.718], [1.108, 8.76, 7.828], [2.51, 8.054, 9.901], [6.443, 4.4, 7.211], [5.823, 9.786, 6.262], [7.312, 9.922, 5.673], [0.881, 7.373, 16.753], [1.628, 7.661, 5.492], [6.364, 5.506, 12.469], [6.826, 1.765, 10.691], [0.986, 2.712, 8.319], [5.941, 8.342, 8.819], [6.418, 5.698, 6.219], [5.719, 9.681, 7.89], [3.242, 0.065, 10.349], [0.402, 8.574, 12.722], [4.353, 1.982, 7.898], [0.433, 1.247, 5.836], [5.031, 0.62, 5.788], [8.786, 10.09, 6.226], [10.144, 9.815, 11.933], [5.07, 8.594, 10.169], [3.395, 8.89, 12.253], [1.553, 7.498, 8.73], [9.752, 8.802, 5.962], [9.444, 0.815, 5.374], [1.853, 4.984, 5.397], [2.621, 3.8, 11.382], [0.192, 5.109, 10.037], [3.786, 5.772, 13.408], [0.856, 0.308, 11.583], [2.327, 9.074, 14.828], [7.638, 6.111, 15.34], [5.434, 2.372, 10.159], [0.121, 3.906, 8.967], [8.699, 10.322, 7.841], [7.516, 8.36, 9.184], [6.775, 5.434, 10.858], [3.379, 4.364, 12.672], [0.442, 6.59, 9.435], [1.516, 1.712, 9.436], [2.088, 3.343, 7.331], [1.26, 4.673, 11.175], [8.299, 9.804, 9.335], [4.538, 3.129, 9.051], [7.875, 2.983, 10.464], [7.346, 0.48, 9.869], [5.295, 6.881, 6.362], [6.096, 0.449, 20.232], [7.776, 0.507, 23.982], [7.448, 9.257, 22.168], [4.866, 2.106, 19.789], [7.313, 7.534, 18.433], [6.099, 7.644, 20.143], [10.217, 0.512, 23.931], [4.92, 9.263, 21.972], [6.178, 5.71, 18.451], [9.918, 5.766, 19.967], [1.086, 4.007, 22.457], [2.525, 4.006, 23.983], [4.967, 7.512, 23.93], [8.922, 5.757, 23.557], [6.045, 3.916, 20.278], [7.776, 4.007, 23.986], [2.199, 2.257, 22.169], [10.099, 2.391, 19.846], [7.363, 4.04, 18.629], [8.666, 9.055, 18.15], [4.766, 9.278, 19.799], [8.741, 7.465, 20.054], [2.526, 0.506, 23.983], [4.988, 6.412, 12.481], [3.3, 5.915, 18.141], [0.799, 9.35, 18.409], [7.448, 2.258, 22.17], [3.671, 5.756, 23.558], [3.672, 9.255, 23.557], [6.336, 4.008, 22.458], [3.579, 7.48, 20.105], [4.629, 5.695, 19.764], [9.867, 9.23, 19.866], [2.198, 9.257, 22.169], [0.76, 0.531, 20.355], [8.886, 2.679, 18.096], [6.359, 2.263, 18.251], [0.775, 4.048, 20.358], [3.032, 3.348, 16.409], [1.168, 2.311, 18.522], [0.457, 4.387, 16.502], [8.719, 4.107, 20.118], [2.109, 0.425, 18.798], [1.085, 0.507, 22.458], [8.922, 2.258, 23.559], [10.217, 4.012, 23.927], [10.171, 2.264, 21.973], [6.148, 3.99, 12.922], [7.777, 7.507, 23.983], [1.086, 7.507, 22.455], [8.922, 9.257, 23.558], [2.526, 7.506, 23.981], [10.17, 9.266, 21.971], [10.17, 5.766, 21.972], [2.134, 4.134, 18.105], [8.847, 0.586, 19.749], [4.408, 5.458, 14.844], [2.106, 7.532, 18.659], [2.198, 5.756, 22.169], [7.671, 0.485, 18.157], [6.336, 7.507, 22.457], [0.811, 7.569, 20.298], [6.335, 0.506, 22.457], [7.662, 2.021, 14.526], [7.449, 5.756, 22.171], [10.217, 7.512, 23.928], [3.343, 9.18, 18.212], [3.671, 2.256, 23.559], [4.921, 2.263, 21.974], [4.966, 4.011, 23.93], [4.967, 0.509, 23.929], [4.92, 5.766, 21.973], [3.235, 1.609, 16.406], [4.506, 1.008, 15.408], [2.398, 6.622, 13.391], [9.373, 2.716, 15.865], [3.602, 3.835, 19.546], [10.288, 5.977, 16.825], [3.531, 0.438, 20.254], [6.634, 9.834, 14.387], [5.053, 9.089, 15.66], [1.751, 0.67, 16.568], [8.835, 5.862, 18.043], [6.602, 1.192, 12.183], [6.119, 9.377, 18.023], [5.498, 3.39, 14.897], [7.497, 0.585, 13.553], [0.177, 9.419, 16.016], [0.833, 5.738, 18.525], [8.867, 0.558, 16.554], [6.886, 7.258, 16.269], [2.447, 2.241, 11.788], [9.132, 10.481, 13.046], [2.092, 8.33, 13.287]]}, "structure_after_r2SCAN": {"cell_angstrom": [10.5, 10.5, 29.0], "elements": "O Si O Si O O O Si Si Si Si O O O O O O O Si O O O O O O O O Si Si O O O Si Si Si Si O O O O O Si O Si Si O O Si O O O Si Si Si O O Si O O O O O O O O O O Si Si O O Si O O O Hf Hf O O O O Hf Hf O O Hf O O O Hf Hf O Hf O O O O O O Hf Hf Hf O Hf Hf O O O O O O O O O Hf Hf Hf O O O O Hf Hf O O O Hf O O Hf O Hf Hf O Hf O O O O Hf O O O O Ge O O La O Ge O O La O O O O La Ge La O O O O O Ge", "tags": "0001110010001000011100110010001011000011000011100001111111001111101111101221112211222212211111211122221112111111111222212222221111212121221222221111111111111111111111", "positions_angstrom": [[5.39, 8.342, 5.648], [2.246, 3.444, 5.732], [2.34, 6.485, 7.716], [3.603, 8.993, 10.622], [9.156, 5.197, 10.536], [9.006, 6.532, 14.864], [1.194, 2.421, 5.014], [0.856, 8.887, 6.23], [7.822, 4.537, 9.905], [4.861, 2.137, 6.346], [2.404, 6.354, 6.087], [0.125, 1.775, 7.339], [9.4, 9.526, 10.455], [1.341, 10.381, 5.793], [5.27, 7.155, 7.964], [6.27, 3.005, 6.358], [5.158, 4.375, 8.207], [3.311, 3.805, 9.908], [2.049, 1.007, 10.75], [7.163, 4.671, 15.558], [3.773, 2.955, 5.439], [7.704, 4.504, 8.242], [7.031, 6.303, 13.274], [3.502, 1.489, 17.326], [3.962, 6.274, 5.718], [1.108, 8.76, 7.828], [2.512, 8.046, 9.898], [6.443, 4.4, 7.211], [5.823, 9.786, 6.262], [7.312, 9.922, 5.673], [0.697, 7.299, 16.091], [1.628, 7.661, 5.492], [6.151, 5.544, 12.108], [6.791, 1.785, 10.653], [0.986, 2.712, 8.319], [5.941, 8.342, 8.819], [6.418, 5.698, 6.219], [5.719, 9.681, 7.89], [3.254, 0.044, 10.297], [0.311, 8.597, 12.693], [4.353, 1.982, 7.898], [0.433, 1.247, 5.836], [5.031, 0.62, 5.788], [8.786, 10.09, 6.226], [10.107, 9.844, 11.869], [5.092, 8.601, 10.172], [3.402, 8.891, 12.227], [1.553, 7.498, 8.73], [9.752, 8.802, 5.962], [9.444, 0.815, 5.374], [1.853, 4.984, 5.397], [2.584, 3.749, 11.371], [0.171, 5.099, 10.049], [3.657, 5.801, 13.184], [0.869, 0.27, 11.541], [2.305, 8.957, 14.684], [7.383, 6.174, 14.872], [5.4, 2.38, 10.135], [0.121, 3.906, 8.967], [8.699, 10.322, 7.841], [7.513, 8.366, 9.174], [6.695, 5.511, 10.562], [3.286, 4.272, 12.714], [0.454, 6.579, 9.453], [1.521, 1.702, 9.419], [2.088, 3.343, 7.331], [1.21, 4.6, 11.186], [8.266, 9.821, 9.314], [4.516, 3.14, 9.039], [7.851, 2.999, 10.454], [7.329, 0.513, 9.82], [5.295, 6.881, 6.362], [5.878, 0.487, 19.542], [7.554, 0.504, 23.28], [7.226, 9.254, 21.467], [4.651, 2.114, 19.055], [7.107, 7.549, 17.862], [5.875, 7.648, 19.533], [9.994, 0.509, 23.229], [4.697, 9.261, 21.271], [5.987, 5.734, 17.846], [9.717, 5.745, 19.28], [0.863, 4.004, 21.756], [2.303, 4.003, 23.282], [4.744, 7.509, 23.229], [8.699, 5.754, 22.856], [5.836, 3.882, 19.554], [7.554, 4.004, 23.284], [1.976, 2.254, 21.468], [9.858, 2.385, 19.151], [7.165, 4.038, 17.839], [8.466, 9.04, 17.51], [4.541, 9.284, 19.127], [8.546, 7.455, 19.43], [2.304, 0.503, 23.282], [4.703, 6.318, 12.022], [3.113, 5.896, 17.459], [0.605, 9.34, 17.701], [7.226, 2.256, 21.468], [3.448, 5.754, 22.857], [3.449, 9.253, 22.856], [6.113, 4.006, 21.757], [3.368, 7.483, 19.399], [4.425, 5.683, 19.091], [9.679, 9.216, 19.18], [1.976, 9.254, 21.467], [0.56, 0.53, 19.646], [8.646, 2.573, 17.402], [6.104, 2.273, 17.478], [0.564, 4.019, 19.669], [2.804, 3.384, 15.69], [0.886, 2.313, 17.773], [0.27, 4.407, 15.823], [8.513, 4.09, 19.366], [1.876, 0.432, 18.075], [0.862, 0.504, 21.756], [8.7, 2.255, 22.857], [9.994, 4.01, 23.226], [9.948, 2.261, 21.272], [6.024, 4.021, 12.564], [7.554, 7.504, 23.281], [0.863, 7.504, 21.754], [8.699, 9.254, 22.856], [2.303, 7.503, 23.28], [9.947, 9.264, 21.27], [9.947, 5.763, 21.27], [1.952, 4.138, 17.432], [8.633, 0.569, 19.093], [4.41, 5.74, 14.572], [1.91, 7.525, 17.95], [1.976, 5.753, 21.467], [7.486, 0.51, 17.494], [6.113, 7.504, 21.756], [0.614, 7.571, 19.59], [6.112, 0.504, 21.755], [7.619, 2.141, 14.317], [7.226, 5.754, 21.47], [9.994, 7.509, 23.226], [3.155, 9.187, 17.504], [3.448, 2.253, 22.858], [4.698, 2.26, 21.273], [4.744, 4.008, 23.228], [4.744, 0.506, 23.228], [4.697, 5.763, 21.272], [2.922, 1.625, 15.625], [4.244, 1.033, 14.704], [2.222, 6.563, 13.074], [9.724, 2.428, 15.313], [3.383, 3.82, 18.87], [10.061, 5.957, 16.184], [3.301, 0.45, 19.515], [6.639, 9.841, 14.272], [4.787, 9.018, 15.226], [1.346, 0.823, 15.702], [8.654, 5.881, 17.405], [6.526, 1.161, 12.108], [5.912, 9.381, 17.458], [5.354, 3.374, 14.529], [7.44, 0.625, 13.492], [-0.233, 9.248, 15.364], [0.655, 5.709, 17.873], [8.788, 0.434, 15.965], [6.679, 7.332, 15.785], [2.445, 2.186, 11.767], [9.135, 10.55, 12.992], [2.033, 8.274, 13.145]]}, "run_times": ["melt and quench of 2 cells with the learned potential PET-MAD, 64 runs (166 atoms): 2,904 to 7,029 s each on 4 vCPUs (AMD EPYC, Intel Xeon).", "r²SCAN relaxation, 128 runs (166 atoms): 100 to 1,535 s each on 16 vCPUs (AMD EPYC, Intel Xeon).", "HSE06 single point, 4 runs (166 atoms): 404 to 807 s each on 16 vCPUs (AMD EPYC, Intel Xeon)."]}